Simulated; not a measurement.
{"formula": "CuCo2F6", "space_group": "P4_2/mnm", "property": "phonon spectrum", "method": {"name": "harmonic phonons by finite displacements in r²SCAN+U", "program": "Our DFT code for the forces and phonopy 4.13 for the interpolation, with our own scripts for the force constants and sums", "known_error": "In our tests of r²SCAN, 11 of 136 crystals with a measured structure had an imaginary mode, and in 7 crystals whose lowest mode was at 20i to 73i cm⁻¹, VASP's lay within 9 cm⁻¹ of it."}, "notes": ["The force constants are from frozen waves at 8 distinct wavevectors, on a superlattice that is at least 13 Å across.", "The LO–TO splitting is from Born charges and ε∞ found by perturbation theory in our DFT code with PBEsol+U, on the crystal as relaxed in PBEsol+U, with a U of 3.32 eV on Co and 7 eV on Cu, so the longitudinal modes and the highest frequency are less sure than the rest.", "The optical frequencies at Γ are without the shift of the longitudinal modes.", "The zone's boundary is listed only where a wave doubles the cell.", "The dispersion's lines are in the reciprocal axes of the conventional cell, and run from Γ up to the wave that doubles the primitive cell. A point with * is interpolated, which is least sure for the lowest branches, and can make a real mode imaginary. At ζ = 0 the longitudinal modes have their shift for that direction.", "A negative frequency is an imaginary one.", "The remaining notes are on the crystal's structure and ground state.", "r²SCAN+U can choose the wrong magnetic order, or give one to a crystal that really has none."], "caution": "Some of these results are doubtful; see the notes after them.", "values": {"has_imaginary_modes": true, "most_imaginary_frequency_cm-1": -33, "most_imaginary_at": "A", "highest_frequency_cm-1": 545, "optical_frequencies_at_gamma_cm-1": [61, 61, 63, 98, 98, 130, 130, 132, 152, 161, 161, 165, 174, 174, 196, 196, 200, 205, 211, 211, 213, 223, 235, 235, 243, 252, 254, 267, 267, 291, 291, 315, 315, 336, 356, 365, 369, 388, 393, 394, 410, 410, 414, 414, 429, 429, 457, 461, 486, 503, 524], "highest_longitudinal_frequency_at_gamma_cm-1": 537, "frequencies_at_zone_boundary_cm-1": {"A": [-33, -33, 77, 77, 96, 96, 97, 97, 142, 142, 149, 149, 149, 149, 156, 156, 167, 167, 174, 174, 180, 180, 203, 203, 235, 235, 259, 259, 271, 271, 293, 293, 306, 306, 328, 328, 342, 342, 352, 352, 353, 353, 406, 406, 419, 419, 424, 424, 473, 473, 492, 492, 497, 497], "Z": [-18, -18, 51, 51, 91, 91, 109, 109, 123, 123, 125, 125, 162, 162, 166, 166, 186, 186, 198, 198, 203, 203, 204, 204, 237, 237, 251, 251, 260, 260, 261, 261, 274, 274, 325, 325, 365, 365, 369, 369, 395, 395, 405, 405, 421, 421, 426, 426, 461, 461, 471, 471, 516, 516], "M": [17, 17, 73, 73, 84, 84, 102, 102, 122, 122, 143, 143, 148, 148, 156, 156, 174, 174, 177, 177, 198, 198, 224, 224, 229, 229, 242, 242, 252, 252, 311, 311, 311, 311, 332, 332, 332, 332, 350, 350, 353, 353, 410, 410, 413, 413, 427, 427, 474, 474, 492, 492, 497, 497], "X": [75, 75, 110, 110, 114, 114, 123, 123, 134, 134, 136, 136, 160, 160, 165, 165, 180, 180, 194, 194, 198, 198, 199, 199, 218, 218, 251, 251, 261, 261, 267, 267, 298, 298, 325, 325, 337, 337, 340, 340, 347, 347, 396, 396, 420, 420, 422, 422, 486, 486, 503, 503, 537, 537], "R": [95, 95, 104, 104, 109, 109, 118, 118, 129, 129, 161, 161, 166, 166, 172, 172, 173, 173, 179, 179, 197, 197, 203, 203, 209, 209, 246, 246, 256, 256, 287, 287, 300, 300, 308, 308, 340, 340, 345, 345, 347, 347, 403, 403, 413, 413, 421, 421, 481, 481, 520, 520, 525, 525]}, "dispersion_cm-1": {"(ζ, 0, 0)": {"ζ = 0": [0, 0, 0, 61, 61, 63, 98, 98, 130, 130, 132, 152, 161, 165, 171, 174, 174, 196, 200, 205, 206, 211, 213, 223, 230, 235, 235, 243, 251, 254, 267, 267, 291, 291, 315, 315, 336, 356, 365, 369, 388, 393, 394, 410, 411, 414, 414, 429, 457, 461, 486, 503, 524, 537], "ζ = 1/12*": [-5, 27, 32, 63, 67, 68, 97, 99, 124, 131, 137, 150, 162, 162, 170, 173, 177, 192, 202, 204, 206, 211, 213, 224, 230, 230, 235, 239, 255, 257, 265, 269, 291, 293, 316, 316, 336, 353, 363, 368, 376, 381, 393, 411, 414, 421, 427, 429, 456, 460, 486, 504, 525, 537], "ζ = 1/4*": [31, 77, 78, 85, 94, 95, 102, 111, 113, 136, 137, 144, 157, 163, 163, 168, 185, 187, 190, 202, 205, 208, 217, 218, 221, 231, 231, 242, 256, 258, 267, 275, 291, 305, 318, 325, 331, 343, 350, 350, 351, 361, 392, 413, 414, 414, 441, 444, 461, 469, 489, 507, 531, 537], "ζ = 1/2": [75, 75, 110, 110, 114, 114, 123, 123, 134, 134, 136, 136, 160, 160, 165, 165, 180, 180, 194, 194, 198, 198, 199, 199, 218, 218, 251, 251, 261, 261, 267, 267, 298, 298, 325, 325, 337, 337, 340, 340, 347, 347, 396, 396, 420, 420, 422, 422, 486, 486, 503, 503, 537, 537]}, "(ζ, ζ, 0)": {"ζ = 0": [0, 0, 0, 61, 61, 63, 98, 98, 130, 130, 132, 152, 161, 165, 171, 174, 174, 196, 200, 205, 206, 211, 213, 223, 230, 235, 235, 243, 251, 254, 267, 267, 291, 291, 315, 315, 336, 356, 365, 369, 388, 393, 394, 410, 411, 414, 414, 429, 457, 461, 486, 503, 524, 537], "ζ = 1/24*": [-4, 7, 29, 61, 65, 66, 97, 98, 126, 131, 135, 151, 161, 163, 171, 174, 176, 195, 199, 205, 208, 210, 212, 224, 230, 231, 235, 241, 254, 255, 265, 268, 292, 292, 315, 316, 336, 354, 364, 368, 381, 386, 394, 410, 414, 418, 421, 429, 456, 460, 486, 504, 522, 538], "ζ = 1/4": [43, 54, 58, 90, 102, 106, 109, 121, 126, 137, 145, 147, 150, 155, 159, 164, 176, 182, 184, 197, 199, 201, 208, 209, 226, 232, 235, 247, 254, 261, 270, 294, 301, 304, 323, 326, 327, 335, 342, 353, 358, 362, 396, 410, 414, 427, 428, 431, 460, 475, 491, 505, 511, 541], "ζ = 1/2": [17, 17, 73, 73, 84, 84, 102, 102, 122, 122, 143, 143, 148, 148, 156, 156, 174, 174, 177, 177, 198, 198, 224, 224, 229, 229, 242, 242, 252, 252, 311, 311, 311, 311, 332, 332, 332, 332, 350, 350, 353, 353, 410, 410, 413, 413, 427, 427, 474, 474, 492, 492, 497, 497]}, "(0, 0, ζ)": {"ζ = 0": [0, 0, 0, 61, 61, 63, 97, 97, 130, 130, 132, 152, 161, 161, 165, 174, 174, 196, 196, 200, 205, 211, 211, 213, 223, 235, 235, 243, 252, 254, 267, 267, 291, 291, 315, 315, 352, 365, 369, 388, 393, 394, 410, 410, 414, 414, 429, 429, 457, 461, 464, 486, 505, 524], "ζ = 1/4*": [-14, -14, 55, 55, 55, 72, 108, 108, 115, 129, 129, 157, 161, 161, 167, 172, 172, 176, 199, 199, 203, 206, 206, 226, 230, 238, 241, 243, 243, 264, 264, 267, 282, 282, 321, 321, 355, 366, 368, 380, 394, 395, 407, 407, 418, 418, 428, 428, 458, 463, 464, 480, 509, 522], "ζ = 1/2": [-18, -18, 51, 51, 91, 91, 109, 109, 123, 123, 125, 125, 162, 162, 166, 166, 186, 186, 198, 198, 203, 203, 204, 204, 237, 237, 251, 251, 260, 260, 261, 261, 274, 274, 325, 325, 365, 365, 369, 369, 395, 395, 405, 405, 421, 421, 426, 426, 461, 461, 471, 471, 516, 516]}}, "density_of_states": {"bin_width_cm-1": 40, "percent_of_modes": [1, 3, 10, 11, 13, 10, 8, 6, 13, 2, 10, 3, 6, 2], "percent_imaginary": 0.3}, "mean_frequency_cm-1": null, "zero_point_energy_meV_per_atom": null, "vibrational_entropy_J_per_K_mol_atoms": null, "isochoric_heat_capacity_J_per_K_mol_atoms": null}, "structure": {"cell": {"a": 4.616, "c": 9.682}, "sites": [["Cu", "2a", 0, 0, 0], ["Co", "4e", 0, 0, 0.3332], ["F", "4f", 0.2948, 0.2948, 0], ["F", "8j", 0.3031, 0.3031, 0.3315]], "relaxed_in": "r²SCAN+U (U = 2.3 eV on Co)", "starting_structure": "a calculated one from the Alexandria database"}, "ground_state": {"method": "r²SCAN+U", "program": "our DFT code", "energy_above_hull_meV_per_atom": 15, "magnetic_order": "antiferromagnetic"}, "notes_on_the_results": {"notes": ["There are imaginary modes at 3 of the 8 wavevectors that were calculated. The lowest calculated mode is 33i cm⁻¹ at A. It has 72% of its kinetic energy on F and 21% on Co. F moves furthest. So the crystal would distort at 0 K, unless zero-point motion prevents it. Heat can make such a structure stable, which harmonic phonons can't show.", "The sums over the modes don't count as values, since they need every mode to be real. With every imaginary mode, which is 0.3% of all, taken as a real one of the same size, the sums over the zone give a mean frequency of 264 cm⁻¹, a zero-point energy of 49.2 meV per atom, and at 298 K an entropy of 24.6 and a heat capacity of 21.4 J/(K·mol of atoms).", "The forces are those of its calculated antiferromagnetic order at 0 K.", "The remaining notes are on the crystal's structure and ground state.", "The crystal has moments on Cu, which has no U, and in our tests on such compounds the gap in r²SCAN+U was typically a third of HSE06's."]}, "run_times": {"this_property": ["Our DFT code, r²SCAN+U single point, 42 runs (spin-polarised): from 43 s (18 atoms, 512 k-points) to 14 min (36 atoms, 256 k-points) on 16 vCPUs, summing to 4.5 h.", "Our DFT code, r²SCAN+U single point, 18 runs (72 atoms, 128 k-points, spin-polarised): 9.9 to 18 min each on 32 vCPUs (Intel Xeon), summing to 4.0 h.", "Our DFT code, PBEsol+U single point, 5 runs (18 atoms, spin-polarised): from 12 s (32 k-points, light settings) to 29 s (192 k-points) on 4 vCPUs (AMD EPYC), summing to 99 s.", "Our DFT code, PBEsol+U search for the lowest filling of the orbitals, 2 runs (18 atoms, 16 k-points, spin-polarised, light settings): 8 s to 2.2 min each on 4 vCPUs (AMD EPYC).", "Our DFT code, PBEsol+U relaxation (18 atoms, 75 k-points, spin-polarised, 5 steps): 14 s on 16 vCPUs (AMD EPYC).", "Our DFT code, PBEsol+U single point with band energies, 2 runs (18 atoms, 192 k-points, spin-polarised): 18 s (bands at 41 k-points) and 21 s (bands at 87 k-points) on 16 vCPUs (AMD EPYC).", "Our DFT code, PBEsol+U DFPT permittivity and Born charges with their ground state (18 atoms, 64 k-points, further k-points of its own for the field's response, spin-polarised): 2.8 min on 16 vCPUs (AMD EPYC).", "phonopy, phonon spectrum and thermal properties from given force constants (18 atoms): 3 s on 4 vCPUs (AMD EPYC).", "phonopy, phonon density of states from given force constants (18 atoms): 3 s on 4 vCPUs (AMD EPYC).", "phonopy, phonon dispersion from given force constants (18 atoms): 2 s on 4 vCPUs (AMD EPYC).", "Together these used 202 vCPU-hours."]}}